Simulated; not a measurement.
{"formula": "MgMn6(PO4)6", "space_group": "P1", "property": "magnetic ground state among collinear orders", "method": {"name": "r²SCAN+U (U = 1.7 eV on Mn)", "program": "dft", "known_error": "On oxides and halides with a U in our tests, it told rightly whether a magnet has a net moment or is an antiferromagnet in 158 of 184, missed measured ordered moments by 0.3 μB on average, and gave an order to 10 of 11 that really have none. Its competing phases and elements may have used any of our builds. Put on one zero, their energies agreed within 0.13 meV per atom in nine of ten, but about one magnetic run in fifty ended in another state."}, "notes": ["The moments are spins alone, and a site's is that within a sphere whose radius is about 0.4 of its atom's shortest bond.", "A label such as Mn1 counts that element's sites, in the structure's order.", "In our tests on oxides, the gap in r²SCAN with a U missed measured ones by 0.5 eV on average, and was about as often too wide as too narrow."], "caution": "Some of these results are doubtful; see the notes after them.", "values": {"magnetic_order": "antiferromagnetic", "kind_of_order_is_decided_in_this_method": true, "net_moment_μB_per_formula_unit": 0.0, "site_moments_μB": {"Mn1": [4.09, -4.09], "Mn2": [4.04, -4.04], "Mn3": [3.35, -3.35], "Mn4": [3.4, -3.4], "Mn5": [3.3, -3.3], "Mn6": [3.38, -3.38], "O1": [0.03, -0.03], "O2": [0.05, -0.05], "O5": [0.03, -0.03], "O6": [0.03, -0.03]}, "list_of_orders": [{"order": "the ground state's order (spins opposed in none of the Mn1–Mn5 pairs at 3.65 Å, all of the Mn1–Mn2 pairs at 3.83 Å, none of the Mn2–Mn4 pairs at 3.98 Å, all of the Mn5–Mn6 pairs at 3.99 Å, all of the Mn4–Mn5 pairs at 4.14 Å and none of the Mn3–Mn4 pairs at 4.35 Å)", "energy_meV_per_magnetic_atom": -0.9}, {"order": "spins opposed in none of the Mn1–Mn5 pairs at 3.65 Å, none of the Mn1–Mn2 pairs at 3.83 Å, none of the Mn2–Mn4 pairs at 3.98 Å, all of the Mn5–Mn6 pairs at 3.99 Å, none of the Mn4–Mn5 pairs at 4.14 Å and none of the Mn3–Mn4 pairs at 4.35 Å", "energy_meV_per_magnetic_atom": -0.5}, {"order": "parallel spins", "energy_meV_per_magnetic_atom": 0}, {"order": "spins opposed in none of the Mn1–Mn5 pairs at 3.65 Å, none of the Mn1–Mn2 pairs at 3.83 Å, all of the Mn2–Mn4 pairs at 3.98 Å, all of the Mn5–Mn6 pairs at 3.99 Å, none of the Mn4–Mn5 pairs at 4.14 Å and all of the Mn3–Mn4 pairs at 4.35 Å", "energy_meV_per_magnetic_atom": 4.8}]}, "structure": {"cell": {"a": 8.017, "b": 8.258, "c": 8.918, "alpha": 104.33, "beta": 112.2, "gamma": 104.51}, "sites": [["Mg", "1a", 0.0416, 0.0024, 0.0441], ["Mn", "1a", 0.0624, 0.6129, 0.8865], ["Mn", "1a", 0.0986, 0.159, 0.7092], ["Mn", "1a", 0.4439, 0.3363, 0.3602], ["Mn", "1a", 0.4563, 0.9448, 0.6091], ["Mn", "1a", 0.5892, 0.8119, 0.0467], ["Mn", "1a", 0.8883, 0.5212, 0.2192], ["P", "1a", 0.1232, 0.7522, 0.5725], ["P", "1a", 0.3963, 0.987, 0.244], ["P", "1a", 0.4609, 0.481, 0.0591], ["P", "1a", 0.6583, 0.7121, 0.7074], ["P", "1a", 0.8632, 0.2618, 0.8638], ["P", "1a", 0.966, 0.1805, 0.3036], ["O", "1a", 0.1439, 0.686, 0.717], ["O", "1a", 0.1501, 0.2324, 0.2805], ["O", "1a", 0.1907, 0.8382, 0.1371], ["O", "1a", 0.2253, 0.9636, 0.6481], ["O", "1a", 0.2428, 0.7058, 0.475], ["O", "1a", 0.3772, 0.1329, 0.1609], ["O", "1a", 0.3654, 0.2973, 0.9176], ["O", "1a", 0.4464, 0.0909, 0.4342], ["O", "1a", 0.4694, 0.4889, 0.2356], ["O", "1a", 0.5618, -0.0685, 0.2403], ["O", "1a", 0.3626, 0.6102, -0.0046], ["O", "1a", 0.5706, 0.5116, 0.5874], ["O", "1a", 0.5469, 0.7464, 0.8129], ["O", "1a", 0.6388, 0.836, 0.6022], ["O", "1a", 0.647, 0.1612, 0.8016], ["O", "1a", 0.6728, 0.5841, 0.0901], ["O", "1a", 0.8726, 0.7622, 0.8365], ["O", "1a", 0.8353, -0.0012, 0.1324], ["O", "1a", 0.8716, 0.3201, 0.2874], ["O", "1a", 0.9139, 0.3359, 0.7382], ["O", "1a", 0.9111, 0.6789, 0.4271], ["O", "1a", 0.9387, 0.4373, 0.0294], ["O", "1a", 0.9942, 0.1431, 0.4644], ["O", "1a", 0.9821, 0.1432, 0.8991]], "relaxed_in": "r²SCAN+U (U = 1.7 eV on Mn)", "starting_structure": "a calculated one from the Materials Project"}, "ground_state": {"method": "r²SCAN+U", "program": "dft", "energy_above_hull_meV_per_atom": 94}, "notes_on_the_results": {"notes": ["By their coarse meshes of k-points, the list's energies can be several meV off.", "The crystal's relaxation moved far from the starting structure.", "Spins are parallel out to 3.66 Å, and opposed in all of the Mn1–Mn2 pairs at 3.82 Å and in none of the Mn1–Mn6 pairs at 3.88 Å. The pairs that O bridges at over 140° are Mn–O–Mn at 3.98 Å (141 to 144°), half opposed; and Mn–O–Mn at 4.35 Å (154°), all parallel.", "This is the lowest state found from 55 collinear starts. The list's distances and energies, per Mn, are from rougher runs with fewer k-points, on the structure relaxed from parallel spins. With the two compared states relaxed and with the full k-points, this state lies 1.3 meV per Mn below parallel spins. The list leaves out further states, from +0.1 up.", "The electrons with a U may settle in several states, and this is the lowest that a search found in this cell."]}}